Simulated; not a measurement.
{"property": "binding of a point defect to a dislocation", "host": "AlSb", "host_structure": "zinc-blende", "dislocation": "90° Shockley partial", "burgers_vector": "1/6⟨112⟩, 2.52 Å long", "line": "⟨110⟩", "glide_plane": "{111}", "core": "Al core", "form": "glide set, with the double-period reconstruction", "defect": "Zn in place of Al", "series": ["Substitutes for Al, and its vacancy, at the 90° Shockley partial (Al core; double period) in AlSb, by defect", "Zn in place of Al at the dislocations of AlSb, by dislocation"], "definition": "The defect's energy in the perfect crystal less that at its best place found at the core, each over the same cell without it, so that a positive value means attraction. The defect is defined by the atoms added and removed, and may take any shape. The main value has the Fermi level at the middle of each method's own gap, and on each side the charge that HSE06 makes stable there, among those found. The cores' own bands keep their filling.", "cell": "A periodic cell of 576 atoms, 17.5 Å long along the line, has two straight dislocations of opposite sign, joined by a ribbon of intrinsic stacking fault. Each lies 21 Å from the nearest other, and the cell was strained to cancel its mean stress, except along the line. The two cores are chemically unlike, and can carry opposite charges, which shifts each one's electrostatic potential. One dislocation takes the defect.", "method": "Plane-wave PAW DFT in our DFT code, at 0 K, with no vibrations or spin–orbit coupling. Every run has a cutoff of 330 eV (the middle of its fade, and below the program's default for many elements), with our DFT code's larger frozen core for Sb, and Gaussian smearing of 0.01 eV. r²SCAN relaxed the structures, at its own lattice. The values in HSE06 and a dielectric-dependent r²SCAN hybrid (9.7% exact exchange, which is 1/ε∞ in r²SCAN) are single points on those. Each supercell's energy follows our DFT code's search for lower electronic states, magnetic ones included. The reference is a perfect supercell of 576 atoms with the same length along the line. Forces are under 0.02 eV/Å, at the k-point (¼, ¼, ¼). Charged cells have Kumagai and Oba's correction, with r²SCAN's static permittivity (a mean of 11.6), and the two cells are aligned by the potential at the atoms farthest from the cores. A charge counts only where our own test finds its carriers bound to the defect, and not spread through the cell or along a core. A carrier that only a hybrid's own relaxation would trap is missed.", "search": "At the core the learned potential PET-MAD made 64 relaxations, from unlike sites and from random leaps. At each charge of the main search another learned potential relaxed 44 starts. DFT relaxed 23 structures: the lowest of those and some sites picked for their strain or bonding, and at other charges its own lowest and some with a bond opened, and some for their likeness to the crystal's best. The perfect crystal was searched likewise, with 5 in DFT.", "known_errors": "This kind of calculation missed its small check against measurements. In Si, r²SCAN binds neutral O 44% and neutral B 90% more strongly than measured, and neutral Au 53% more weakly, though measurements average over sites. A weaker check of sites, mostly against images of nitride alloys, passed with 9 of 10: in eight cases in GaN, AlN and diamond (four from one experiment) r²SCAN puts the solute on the observed side of the core, as its size alone would, and in GaN it picks the dislocation that gathers more Al, but not the one that gathers more Mg. Binding energies in other hosts, and the charge levels, are unchecked. In 15 repeats, a cell with 1.8 times the atoms changed r²SCAN's binding by 0.025 eV (3%) on average, and by up to 0.08 eV (20%) for a charged dopant in GaAs. In 5, a longer line changed it by 0.016 eV (1%) on average. In 29 random cases, two searches from different seeds, one twice as wide and neither with exchanges of atoms, gave main values within 0.05 eV in 25. For a vacancy and an interstitial in SiC they differed by 0.6 and 0.7 eV (19 and 66%). In 6 cases the energy at some charge differed by over 0.1 eV, so the other charges and the levels are less sure. On 67 bindings in 14 semiconductors, r²SCAN in VASP differed by 0.024 eV (2%) on average, and at most by 0.18 eV (43%), for Cu in InP. That leaves out five in which VASP ended in another spin state, and those in which it gave no value. In 58 tests of r²SCAN, PBEsol and RPBE on small cells, these settings gave forces within 0.5% of those at 600 eV with the default cores.", "doubts": ["A charged defect's binding here includes the electrostatic potential of a charged line, which depends on the distance to the other core, and in a real crystal on its screening.", "Some of these results are doubtful; see the notes after them."], "charge": {"at_the_core": -1, "in_the_perfect_crystal": -1}, "binding_energy_eV": {"r²SCAN": -0.12, "HSE06": -0.1, "dielectric-dependent r²SCAN hybrid": -0.12}, "agreement": "All find repulsion. They span 0.02 eV, or 18% of their mean size.", "by_charge": {"+2": {"r²SCAN at the core": "3 Sb at 2.56–2.57 Å, 1.0 μB, but not stable while the clean core is neutral, so the core itself may hold these carriers", "r²SCAN in the perfect crystal": "not calculated"}, "+1": {"r²SCAN at the core": "3 Sb at 2.56–2.57 Å, 0.0 μB", "r²SCAN in the perfect crystal": "leaves holes in a band"}, "0": {"r²SCAN at the core": "4 Sb at 2.67–2.70 Å, 1.0 μB", "r²SCAN in the perfect crystal": "leaves holes in a band"}, "−1": {"r²SCAN at the core": "4 Sb at 2.64–2.73 Å, 0.0 μB", "r²SCAN in the perfect crystal": "4 Sb at 2.64 Å, 0.0 μB", "binding_eV": {"r²SCAN": -0.12, "HSE06": -0.1}}}, "charge_levels": {"about": "Transitions between the charges that count, in eV above the perfect crystal's valence edge, so with no shallow, hydrogen-like ones. HSE06 has only the charges that r²SCAN makes stable, or nearly so, in or near its gap, at the core or in the crystal. The core's are given only within the window in which the clean core stays neutral, as judged by the clean array's bands and by opening a bond to trap two carriers.", "r²SCAN": {"crystal's_gap": 1.52, "in_the_perfect_crystal": "none found", "window": [0.31, 0.85], "at_the_core": {"+1/−1": 0.67}, "binding_eV_with_the_Fermi_level_at_the_window's_ends": [0.6, -0.12]}, "HSE06": {"crystal's_gap": 1.79, "in_the_perfect_crystal": "none found", "window": [0.37, 1.15], "at_the_core": {"+1/−1": 0.87}, "binding_eV_with_the_Fermi_level_at_the_window's_ends": [0.9, -0.1]}}, "by_place": {"about": "r²SCAN's binding at each unlike place that it relaxed, with the charge −1 there and in the perfect crystal. It leaves out 1 where the defect didn't hold that charge or the other dislocation changed, which may be lower.", "columns": ["x from the core's middle (Å)", "y", "the clean site's volume (% over the crystal's)", "nearest atoms", "binding (eV)"], "rows": [[10.1, -10.6, 0.0, "4 Sb at 2.63–2.64 Å", 0.0, "between the dislocations"], [4.0, -3.4, 2.4, "4 Sb at 2.64–2.73 Å", -0.12], [3.9, -3.4, 3.2, "4 Sb at 2.65–2.71 Å", -0.12], [-0.2, -3.4, 5.9, "4 Sb at 2.66–2.73 Å", -0.13], [-4.0, -3.4, 4.4, "4 Sb at 2.66–2.69 Å", -0.14], [0.2, -3.3, 4.8, "4 Sb at 2.64–2.78 Å", -0.16], [2.4, 3.8, -5.2, "4 Sb at 2.60–2.63 Å", -0.4], [-0.8, 0.3, -2.8, "1 Al + 3 Sb at 2.48–2.72 Å", -0.48]]}, "structures_in_r²SCAN": {"about": "Of the main states. Atoms are given in Å from the guest, with z along the line, and at the core y normal to {111}. The crystal's nearest neighbours are 2.68 Å apart. A Löwdin charge depends on its basis, and suits only a comparison of the two places.", "clean_core": {"period_ang": 8.74, "in_8.74_ang_of_line": {"rings_of_3_4_5_or_7_atoms": {"5": 4, "7": 8}, "atoms_without_their_four_usual_neighbours": {"Al bonded to 1 Al and 3 Sb": 4}}, "shortest_and_longest_bonds_ang": {"Al–Sb": [2.62, 2.8], "Al–Al": [2.6, 2.6]}, "least_and_greatest_bond_angle_deg": [91, 136]}, "at_the_core": {"ang_from_the_core's_middle": 5.2, "side": "away from the extra half-plane (stretched)", "clean_site's_Voronoi_volume_percent_over_the_crystal's": 2.4, "clean_site's_neighbours": {"Sb": 4}, "electron's_potential_energy_at_the_clean_site_over_the_far_atoms'_eV": 0.04, "nearest_atoms": "4 Sb at 2.64–2.73 Å", "ang_off_its_site": 0.03, "host_atoms_that_moved_over_0.3_bonds": 0, "Lowdin_charge_e": 1.16, "moment_added_to_the_cell_muB": 0.0, "charge_correction_eV": 0.06, "atoms": ["Zn 0.00 0.00 0.00", "Sb 1.26 -0.92 -2.13", "Sb 1.20 -0.87 2.21", "Sb 0.62 2.59 0.10", "Sb -2.61 -0.80 -0.14", "Al -0.64 3.50 2.23", "Al -0.81 3.75 -1.80", "Al 0.00 0.03 -4.27", "Al -3.77 0.07 2.08", "Al 1.16 -3.57 -2.16", "Al 1.13 -3.53 2.24", "Al 3.81 -0.05 -2.16", "Al 3.77 -0.03 2.23", "Al -2.70 -3.48 -0.04", "Al 0.01 0.04 4.43", "Sb -3.16 2.67 1.78", "Al 3.06 3.54 0.07", "Al -4.15 0.03 -2.24"]}, "in_the_perfect_crystal": {"nearest_atoms": "4 Sb at 2.64 Å", "ang_off_its_site": 0.0, "host_atoms_that_moved_over_0.3_bonds": 0, "Lowdin_charge_e": 1.17, "moment_added_to_the_cell_muB": 0.0, "charge_correction_eV": 0.06, "atoms": ["Zn 0.00 0.00 0.00", "Sb 1.24 -0.88 -2.15", "Sb 1.24 -0.88 2.15", "Sb 0.00 2.64 0.00", "Sb -2.49 -0.88 0.00", "Al 2.48 3.56 0.00", "Al 0.02 -0.02 4.34", "Al -3.77 -0.02 2.15", "Al -2.53 -3.53 0.00", "Al 3.75 -0.02 -2.19", "Al -1.24 3.56 2.15", "Al 3.75 -0.02 2.19", "Al -3.77 -0.02 -2.15", "Al -1.24 3.56 -2.15", "Al 0.02 -0.02 -4.35", "Al 1.27 -3.53 -2.19", "Al 1.27 -3.53 2.19"]}}, "notes_on_the_results": {"doubts": ["The defect is hardly bound or is repelled, so the value is only that of the best place tried, 5 Å from the core's middle, and would tend to zero farther out."]}, "run_times": ["r²SCAN relaxation of the host alone in the dipole's cell, with a search for lower electronic states, in our DFT code (576 atoms): 659 s on 32 vCPUs (AMD EPYC).", "a search of a defect's sites and shapes, with the learned potential PET-MAD, 2 runs (576 atoms): 143 to 145 s each on 16 vCPUs (AMD EPYC, Intel Xeon).", "r²SCAN relaxation of the defect in the dipole's cell, with a search for lower electronic states, in our DFT code, 23 runs (576 atoms): 37 to 221 s each on one H100.", "relaxations with a learned potential, and not DFT, 8 runs (576 atoms): 4 to 8 s each on one shared H100.", "r²SCAN relaxation of the host after the guest has left, in the dipole's cell, with a search for lower electronic states, in our DFT code, 2 runs (576 atoms): 52 to 57 s each on one H100.", "HSE06 single point of the defect in the dipole's cell, with a search for lower electronic states, in our DFT code, 3 runs (576 atoms): 66 to 70 s each on one H100.", "HSE06 single point of the host alone in the dipole's cell, with a search for lower electronic states, in our DFT code (576 atoms): 63 s on one H100.", "r²SCAN relaxation of carriers that the clean core traps, in the dipole's cell, with a search for lower electronic states, in our DFT code, 2 runs (576 atoms): 35 to 84 s each on one H100.", "HSE06 single point of carriers that the clean core traps, in the dipole's cell, with a search for lower electronic states, in our DFT code (576 atoms): 69 s on one H100.", "dielectric-dependent r²SCAN hybrid single point of the defect in the dipole's cell, with a search for lower electronic states, in our DFT code (576 atoms): 93 s on one H100.", "dielectric-dependent r²SCAN hybrid single point of the host alone in the dipole's cell, with a search for lower electronic states, in our DFT code (576 atoms): 90 s on one H100.", "r²SCAN relaxation of the host alone in the perfect supercell, with a search for lower electronic states, in our DFT code (576 atoms): 31 s on one H100.", "r²SCAN relaxation of the defect in the perfect supercell, with a search for lower electronic states, in our DFT code, 5 runs (576 atoms): 36 to 71 s each on one H100.", "HSE06 single point of the defect in the perfect supercell, with a search for lower electronic states, in our DFT code (576 atoms): 65 s on one H100.", "HSE06 single point of the host alone in the perfect supercell, with a search for lower electronic states, in our DFT code (576 atoms): 67 s on one H100.", "dielectric-dependent r²SCAN hybrid single point of the defect in the perfect supercell, with a search for lower electronic states, in our DFT code (576 atoms): 94 s on one H100.", "dielectric-dependent r²SCAN hybrid single point of the host alone in the perfect supercell, with a search for lower electronic states, in our DFT code (576 atoms): 93 s on one H100."]}